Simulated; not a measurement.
{"formula": "Ni5SbP", "space_group": "P4/mmm", "property": "Mössbauer parameters", "of": {"nucleus": "121Sb"}, "method": {"name": "r²SCAN", "program": "dft", "known_error": "In our tests its isomer shifts missed 16 measured ones by 0.5 mm/s on average, and its quadrupole couplings missed 83 measured ones of various elements, three of them Sb's, by 10% in the median."}, "notes": ["The parameters are for atoms at rest. Velocities are for the γ ray of 37.13 keV. The coupling is eQVzz, for the ground level's tabulated quadrupole moment Q of −543 mb (Stone, IAEA, INDC(NDS)-0833, 2021).", "The hyperfine field rests on the calculated magnetic order, leaves out its orbital and dipolar parts, and isn't given as a value. At Sb in Pd₂MnSb it was 15% too large (Phys. Rev. C 13, OSTI 7362589).", "The isomer shift is against InSb, from the density at the nucleus by a straight line that is fitted to the measured shifts of 16 sites. In our tests that line put InSb itself at +0.47 mm/s, and not at zero. How well it ranks similar crystals hasn't been tested.", "Spin–orbit coupling is left out, which can move the gradients at and beside Sb. In our tests it moved some heavy elements' by next to nothing, and Bi's in Bi₂Se₃ by over half.", "The gradients are those of the magnetic state, whose order, uneven filling of the orbitals or slight distortion can give a site a gradient or an asymmetry that the structure's symmetry forbids."], "caution": "The crystal's structure or ground state is in some doubt; see the notes after the results.", "values": {"sites": {"Sb": {"isomer_shift_mm_per_s": 3.49, "quadrupole_coupling_mm_per_s": -0.31, "Vzz_1e21_V_per_m2": 0.71, "asymmetry": 0, "Vzz_axis": "along c", "contact_hyperfine_field_T": null}}}, "structure": {"cell": {"a": 3.68, "c": 6.286}, "sites": [["Ni", "1a", 0, 0, 0], ["Ni", "4i", 0, 0.5, 0.2975], ["Sb", "1c", 0.5, 0.5, 0], ["P", "1b", 0, 0, 0.5]], "relaxed_in": "r²SCAN", "starting_structure": "a guess, made by putting other elements into another crystal's structure, and relaxing or resizing it with learned potentials"}, "ground_state": {"method": "r²SCAN", "program": "dft", "energy_above_hull_meV_per_atom": 5, "magnetic_order": "ferromagnetic", "kind_of_order_is_decided_in_this_method": false}, "notes_on_the_results": {"notes": ["At Sb the calculation gives a contact hyperfine field of +2.8 T, counted as positive along the crystal's net spin moment.", "By Löwdin's projections, Sb's valence shell holds 1.58 s and 3.74 p electrons, of which the p orbital along the axis of Vzz holds 1.26 electrons, and the two across it 1.24 each on average. These counts move charge from anions to cations, so they compare only between sites with like neighbours, and to about 0.03 electron. In our tests an imbalance of under 0.2 electron followed the gradient poorly. In a few test crystals an s electron was worth about −19 mm/s of shift, and a p electron +1.", "The remaining notes are on the crystal's structure and ground state.", "The magnetic order is undecided, since the lowest states are too close to rank with confidence. DFT often gives a metal weak moments that the real one lacks, so this one's may not be real."]}, "run_times": {"this_property": ["r²SCAN single point with electric field gradients, 2 runs (7 atoms, spin-polarised): 57 s (2,016 k-points) and 83 s (4,356 k-points) on 16 vCPUs (AMD EPYC).", "r²SCAN single point (7 atoms, 980 k-points, spin-polarised): 1.8 min on 4 vCPUs (AMD EPYC).", "Together these used 44 vCPU-minutes."]}}